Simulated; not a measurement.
{"formula": "HgI2Br8", "space_group": "C2/m", "property": "orbital make-up of the electronic states", "method": {"name": "r²SCAN+rVV10, with Löwdin's projections of the states", "program": "our DFT code", "known_error": "In our tests on 61 crystals, our DFT code and VASP agreed within 0.05 eV on a centre and 1 point on a share nine times in ten, but another choice of orbitals often changes a share by 10 to 60% of itself, and typically moves a centre by 0.1 eV, or by 0.3 for an early metal's d and 0.7 for a metal's p."}, "notes": ["Our DFT code projects the states on free atoms' orbitals, made orthogonal by Löwdin's method, and our own script averages over energy, so counts and shares are approximate.", "A shell's centre is the mean energy of the middle 80% of its filled states, over all its element's atoms, and its marks are the means around their 10% and 90% points. Its count includes its share of the bonds, so a formally empty shell has one too.", "Energies are from the valence-band top, and states are counted down to −17 eV. A shell may have gaps between its marks, so its centre is a mean and needn't be a level. Weight in a distant band can pull a mark far out, and the centre too.", "The shares of the highest filled and the lowest empty state are means over any states that are degenerate with them. Those within 0.3 eV can differ, since a flatter band nearby can outweigh that state.", "The rest of the states lies in shells that aren't named, such as most elements' outer s, or in no orbital, as between the atoms. Most metals' empty p shells aren't projected on, so their neighbours' counts and shares take in part of that weight.", "These states are calculated without spin–orbit coupling, which would split Br 4p, Hg 5d and I 5p.", "The remaining notes are on the crystal's structure and ground state.", "The gap of a halide in r²SCAN+rVV10 is typically 25 to 35% too narrow, by our tests."], "values": {"filled_shells": {"Hg 5d": {"electrons_per_atom": 9.9, "centre_eV": -6.03, "lower_mark_eV": -6.7, "upper_mark_eV": -5.2}, "I 5p": {"electrons_per_atom": 4.6, "centre_eV": -2.43, "lower_mark_eV": -5.3, "upper_mark_eV": -0.5}, "Br 4p": {"electrons_per_atom": 5.2, "centre_eV": -2.09, "lower_mark_eV": -4.9, "upper_mark_eV": -0.7}}, "shares_within_0.3_eV_of_the_valence_band_top_percent": {"Br 4p": 64, "I 5p": 35, "the rest": 1}, "shares_within_0.3_eV_of_the_conduction_band_bottom_percent": {"Br 4p": 62, "I 5p": 33, "the rest": 5}, "shares_of_the_highest_filled_state_percent": {"Br 4p": 68, "I 5p": 32, "the rest": 1}, "shares_of_the_lowest_empty_state_percent": {"Br 4p": 61, "I 5p": 33, "the rest": 6}}, "structure": {"cell": {"a": 14.645, "b": 7.35, "c": 8.576, "beta": 122.38}, "sites": [["Hg", "2a", 0, 0, 0], ["I", "4i", 0.2055, 0, 0.7643], ["Br", "4i", 0.1875, 0, 0.2573], ["Br", "4i", 0.4355, 0, 0.7313], ["Br", "8j", 0.0746, 0.2527, 0.7548]], "relaxed_in": "r²SCAN+rVV10", "starting_structure": "a calculated one from the Alexandria database"}, "ground_state": {"method": "r²SCAN+rVV10", "program": "our DFT code", "energy_above_hull_meV_per_atom": 52, "magnetic_order": "none"}, "run_times": {"this_property": ["Our DFT code, r²SCAN+rVV10 single point with density of states (11 atoms, 4×4×4 k-mesh, 9×9×9 k-mesh for the density of states): 65 s on 16 vCPUs (Intel Xeon)."]}}